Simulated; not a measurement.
{"formula": "K3LaTe2O9", "space_group": "P6_3/mmc", "property": "lattice thermal conductivity", "of": {"temperature_K": 300}, "method": {"name": "harmonic phonons by finite displacements in r²SCAN", "program": "Our DFT code for the forces and phonopy 4.13 for the interpolation, with our own scripts for the force constants and sums", "known_error": "In our tests of r²SCAN, 11 of 136 crystals with a measured structure had an imaginary mode, and in 7 crystals whose lowest mode was at 20i to 73i cm⁻¹, VASP's lay within 9 cm⁻¹ of it."}, "notes": ["The values leave out spin–orbit coupling.", "The remaining notes are on the crystal's structure and ground state.", "The gap in r²SCAN is typically 20 to 30% too narrow, by our tests."], "caution": "Some of these results are doubtful; see the notes after them.", "structure": {"cell": {"a": 6.075, "c": 15.1}, "sites": [["K", "2b", 0, 0, 0.25], ["K", "4f", "1/3", "2/3", 0.1172], ["La", "2a", 0, 0, 0], ["Te", "4f", "1/3", "2/3", 0.6561], ["O", "6h", 0.5288, 0.0576, 0.25], ["O", "12k", 0.1794, 0.3588, 0.5946]], "relaxed_in": "r²SCAN", "starting_structure": "a measured one from the Crystallography Open Database"}, "values": {"conductivity_W_per_m_K": null}, "ground_state": {"method": "r²SCAN", "program": "our DFT code", "energy_above_hull_meV_per_atom": 0, "magnetic_order": "none"}, "notes_on_the_results": {"notes": ["No conductivity was calculated, since the Boltzmann equation needs every phonon to be real.", "There are imaginary modes at 1 of the 4 wavevectors that were calculated. The lowest calculated mode is 35i cm⁻¹ at Γ. It has 100% of its kinetic energy on O, and moves the atoms mostly perpendicular to c. O moves furthest. So the crystal would distort at 0 K, unless zero-point motion prevents it. Heat can make such a structure stable, which harmonic phonons can't show."]}, "run_times": {"this_property": ["Our DFT code, r²SCAN single point (30 atoms, 32 k-points): 24 s on 4 vCPUs (AMD EPYC).", "Our DFT code, r²SCAN single point, 49 runs: from 11 s (30 atoms, 32 k-points) to 36 s (60 atoms, 16 k-points) on 16 vCPUs, summing to 18 min.", "Our DFT code, r²SCAN DFPT permittivity and Born charges with their ground state (30 atoms, 32 k-points, further k-points of its own for the field's response): 25 s on 16 vCPUs (AMD EPYC).", "phonopy, phonon spectrum and thermal properties from given force constants (30 atoms): 5 s on 4 vCPUs (AMD EPYC).", "phonopy, phonon density of states from given force constants (30 atoms): 3 s on 4 vCPUs (AMD EPYC).", "Together these used 5.0 vCPU-hours."]}}